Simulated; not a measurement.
{"formula": "Fe2(PO4)Cl", "space_group": "C2/c", "property": "refractive index and optical absorption", "method": {"name": "r²SCAN+U by independent particles, moved to HSE06's gap, without excitons, local fields, phonons or spin–orbit coupling", "program": "dft", "known_error": "We have no test on magnets, and in our tests on 54 other crystals with direct gaps over 1.2 eV, it missed the refractive index measured below the gap by 3% on average."}, "notes": ["In a magnet one shift for all transitions is crude, and those within an ion's own shell, which colour many such crystals, are missing.", "The onsets share the error of HSE06's gap. In our tests on 44 magnetic insulators of 3d metals, HSE06 missed the measured gap, mostly an edge of absorption, by 0.7 eV on average, and was usually too wide.", "Coordinates of k are in the reciprocal axes of the conventional cell.", "The remaining notes are on the crystal's structure and ground state.", "In our tests on oxides, the gap in r²SCAN with a U missed measured ones by 0.5 eV on average, and was about as often too wide as too narrow.", "r²SCAN+U can choose the wrong magnetic order, or give one to a crystal that really has none."], "caution": "The crystal's structure or ground state is in some doubt; see the notes after the results.", "structure": {"cell": {"a": 13.681, "b": 9.248, "c": 9.347, "beta": 132.18}, "sites": [["Fe", "4a", 0, 0, 0], ["Fe", "4e", 0, 0.2845, 0.25], ["Fe", "8f", 0.1884, 0.2569, 0.1777], ["P", "8f", 0.2299, 0.0119, 0.4798], ["O", "8f", 0.1287, 0.1016, 0.289], ["O", "8f", 0.1487, 0.064, 0.0181], ["O", "8f", 0.1705, 0.3846, 0.351], ["O", "8f", 0.1976, 0.4049, 0.0413], ["Cl", "8f", 0.0695, 0.2723, 0.5742]], "relaxed_in": "r²SCAN+U (U = 2.5 eV on Fe)", "starting_structure": "a measured one from the Crystallography Open Database"}, "values": {"refractive_index_at_long_wavelengths": 1.78, "electronic_permittivity": 3.18, "refractive_index_at_589_nm": 1.81, "refractive_index_at_589_nm_by_polarisation": {"along b": 1.79, "at 9° from c": 1.8, "nearly perpendicular to the bc plane": 1.85}, "birefringence_at_long_wavelengths": 0.056, "birefringence_at_589_nm": 0.062, "abbe_number": 39, "onset_of_direct_absorption_at_1_per_μm_eV": 3.69, "onset_above_band_gap_eV": 0.09, "onset_of_direct_absorption_at_10_per_μm_eV": 5.57, "direct_absorption_at_589_nm_per_μm": 0, "efficiency_of_an_ideal_solar_cell_0.5_μm_thick_by_direct_absorption_percent": 0.4}, "ground_state": {"method": "r²SCAN+U", "program": "dft", "energy_above_hull_meV_per_atom": 0, "magnetic_order": "ferrimagnetic", "kind_of_order_is_decided_in_this_method": false}, "notes_on_the_results": {"notes": ["Every transition is moved up by 0.57 eV, which makes the least direct gap 3.64 eV, as in HSE06. The band gap in HSE06 is 3.61 eV, and without phonons nothing is absorbed between the two.", "The transition across r²SCAN+U's least direct gap, at a point near k = (0.6, 0, 0.2), is forbidden or nearly so: its Kane energy 2|p|²/m is under 0.01 eV. No transition at that point up to 3.0 eV higher has a mean Kane energy of 1 eV.", "Some polarisation reaches 1 per μm at 3.65 eV, and at 4.71 eV all of them do, a spread of 1.06 eV. The first polarisation lies at 22° from a and the last at 58° from c, 84° apart. In between, the strongest absorption falls back to 0.52 per μm, at 4.20 eV.", "Up to 11 eV, the mean ε₂, smoothed, has peaks of 1.7 at 6.2 eV, 2.0 at 7.4 eV and 3.6 at 10.4 eV.", "The remaining notes are on the crystal's structure and ground state.", "The magnetic order is undecided, since the lowest states are too close to rank with confidence."]}, "run_times": {"this_property": ["HSE06 single point with band energies (32 atoms, 16 k-points, bands at 4 k-points, spin-polarised): 3.1 min on 16 vCPUs (AMD EPYC).", "r²SCAN+U single point with independent-particle optics, 2 runs (32 atoms, 96 k-points, spin-polarised): 5.2 min (1 k-point for the optics, 90 empty bands) and 23 min (135 empty bands) on 16 vCPUs (AMD EPYC).", "Together these used 8.4 vCPU-hours."]}}